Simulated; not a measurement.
{"what": "the Si 2p and O 1s XPS lines at a defect", "defect": "a vacancy of Si", "place": "2.1 Å into the Si from interface 1, squeezed Si(001) under SiO₂", "stack": "SiO₂ on squeezed Si(001)", "series": ["XPS lines: the vacancy at site 95 in a stack of SiO₂ on Si(001) (model 3), and in stacks of the same bonding, by the stack's biaxial strain"], "model": "The clean cell has 208 atoms and is 10.7 × 10.7 Å in the plane. It repeats 18 Å of Si and 12 Å of amorphous SiO₂, with no vacuum. In the plane the Si is squeezed by 1.5% from r²SCAN's lattice constant (a = 5.444 Å), and the oxide with it. The film is one small, fully bonded network of about 2.2 g/cm³, which stands in for the glass. The channel's atoms with one, two and three bonds to O number 2, 5 and 2 at interface 1, and 2, 5 and 0 at interface 2. The cell has the bonds of a model of SiO₂ on Si(001). That is one of 48 networks that were annealed by switching bonds under a model of springs, with six H atoms on chosen sorts of site. The learned potential PET-MAD relaxed the lowest, and r²SCAN chose among eight for a low energy, a clean gap, a small field in the channel and a usual density. The cell was aged until 47 anneals and pushes with PET-MAD proposed nothing that r²SCAN put 0.01 eV lower. r²SCAN then relaxed its atoms and its period. A real interface has many local structures, and this is only one. The disorder of so small a cell leaves a built-in field of about 0.5 V/nm in the film, in HSE06, which shifts its levels with depth.", "method": "XPS binding energies by ΔSCF in VASP 6.6.1, with plane waves to 420 eV and PAW potentials, in the screened hybrid HSE06, the meta-GGA r²SCAN and the GGA PBEsol, each self-consistent. A binding energy is the total energy with one core electron taken from one atom, less the ground state's, with the atoms held. The valence electrons relax about the hole. The hole is spherical and has no spin, and the other core electrons are frozen, so there are no multiplets, spin–orbit splittings, satellites or widths. The structures were relaxed beforehand in our DFT code's HSE06. The runs have the one k-point (¼, ¼, ¼). The electron leaves the cell, and the hole's periodic images are removed by this study's own solution of Komsa and Pasquarello's model, with the layers' calculated optical permittivities. That leaves a lone hole at its nearest interface, with the thick layer on each side going on for ever, and with any layer of under 8.5 Å between them as it is. No layer has free carriers. The defect has the lowest form that a search found near its site, from starts that were built by rule or proposed by learned potentials. It's named as it was built, and its bonds show what it became. Only a few of the added and near atoms have a hole. Most near ones were picked for a bond to an added atom or for the largest change of their potential in our DFT code, so they aren't typical. Each charge has the spin that a search for lower electronic states found in our DFT code, and keeps it with the hole. Of the charges that stayed at the defect, those given are up to three that HSE06 has lowest as the Fermi level crosses the gap of Si, with the one at its top, and the neutral one of a bare O vacancy. None under −4 was tried, and those over +4 only for some impurities and added protons. The defect's own images are removed by that model too, with static permittivities, and its cell is lined up with the clean stack at the far atoms. The PAW files are H, O and Si_GW. VASP's warning from BRMIX comes once, as a charged cell's run starts from neutral atoms' densities, and is harmless there. Where mixing didn't settle, a run went on by direct minimisation, and any error from FEXCP is that first try's.", "known_errors": "Against measurements, this study's HSE06 values (r²SCAN's at metals) were off on average by 0.32 eV (28.4%) in 55 shifts of atoms at interfaces or defects (with the right sign in 50 of the 51 of 0.3 eV or more), 0.33 eV (12.1%) in 16 shifts between layers (with the right sign in 16 of the 16 of 0.3 eV or more) and 0.42 eV (42% of a typical shift of 1 eV) in 38 lines counted from another element's or from a metal's Fermi level. Our marks are 25% with nine right signs in ten for each of the first two groups, and 0.5 eV for the third. By those, the first misses. Without GeO₂'s values, whose miss led us to change Ge's PAW file, the first group was 0.29 eV (26.6%) off, and the first misses. 49 more measured values have no calculated one. A measured peak's assignment to a bonding is itself often inferred, and some were measured on another shell, as Ga's and Ge's 3d. Of the shifts in the first two groups, Si's 36 were 0.20 eV (10.8%) off; O's 12 were 0.50 eV (32.1%) off. As a test of the frozen core, HSE06's shifts between gas molecules were set against all-electron ΔSCF in PySCF: Si 2p was, on average over 5 shifts, 0.26 eV (12%) too large; O 1s was, on average over 15 shifts, 0.02 eV (1%) off. In r²SCAN, a cell of twice the area moved six shifts in three clean stacks by up to 0.04 eV (4% of a shift of 1 eV), and a 4 × 4 mesh of k-points by up to 0.01. A shift between two layers includes this model's interface dipole. Its error can only be judged from the band offsets, which have the functional's own error too. Over this study's defects the size checks average 0.02, 0.03 and 0.07 eV at charges 0, ±1 and ±2 (about 9, 3 and 6% of the initial-state changes), though far-reaching forms have none. At ±3 and ±4, where few have one, the correction for the defect's images averages 0.4 eV (25%). No higher charge has one, so those are the least sure. ", "notes": ["The Fermi levels given are this cell's. With the changes of HSE06's energies in a cell of twice the area, another charge is the lowest over 28% of the gap.", "An unpaired electron splits the lines of the atoms that it lies on, and the values are of the mean.", "No value is given where it wasn't run, as r²SCAN's hole had drawn electrons into an empty level. That is so in HSE06 for Si85 in charge +1 and Si85 in charge −1.", "No value is given where the hole pulls an empty level under the filled ones, and draws electrons into it, which sudden photoemission need not do. That is so in r²SCAN and PBEsol for Si85 in charge +1 and Si85 in charge −1.", "No value is given where the far atoms' levels don't move as a lone hole would move them, so that its images can't be removed. That is so in PBEsol for O208 in charge +1."], "conventions": "A shift is positive where the binding energy is higher, and counts from a layer's mean line in the clean stack: Si 2p from that of the Si and O 1s from that of the amorphous SiO₂. A mean line is that of the layer's regular inner atoms, with their mean initial state and the mean screening of up to three of them. A shift's initial-state part is that of the core's Kohn–Sham level in the ground state, and its final-state part is the rest, which comes from how the hole is screened. Each binding energy is calculated as a difference from the same line in a gas, and put on an absolute scale by the measured Si 2p at 107.3 eV in SiH₄ (as given in Ozaki, arXiv:1607.05544, 2016) and O 1s at 539.9 eV in H₂O (as given in Huang, J. Chem. Theory Comput., 20, 7990, 2024). A shift uses no measured value. The valence edge of Si is its bulk's, at the layer's middle in the clean stack, in each functional's own bands, and a crystal's includes spin–orbit coupling. Its distance from this cell's last filled level is our DFT code's, with r²SCAN's for PBEsol. A measurement from the Fermi level is higher by that level's height over the edge. An IAO charge is an atom's charge in our DFT code's intrinsic atomic orbitals, in HSE06, without the hole. Atoms keep their numbers in the clean stack. A depth counts from the plane that divides two layers, which an interface's own atoms can lie on either side of. Both interfaces are squeezed Si(001) under SiO₂. Added atoms follow the last. A change is an atom's binding energy with the defect, less its own in the clean stack. Places in Å count from the defect's centre, with z across the layers. In the model of the images the defect is three Gaussian charges of either sign, at that centre and 4 Å above and below it, which add up to its own and are fitted to the far atoms' levels. A size check is what a cell of twice the area, relaxed again, would add to a line's initial-state part, going by the potential at that atom in our DFT code's HSE06. The values don't include it.", "mean_lines_of_the_clean_stack": [{"line": "Si 2p", "layer": "Si", "inner_atoms": 72, "of_which_a_hole_counts_in_the_mean": 1, "shift_eV": "the zero", "Si 2p binding energy from the valence edge of Si, eV": {"HSE06": 99.18, "r²SCAN": 99.31, "PBEsol": 99.63}, "standard_deviation_of_their_initial_state_shifts_in_PBEsol_eV": 0.08, "slope_of_the_layer's_initial_state_shifts_along_z_in_PBEsol_eV_per_nm": -0.03, "part of the line that is screening by the other layers, in the continuum model, eV": 0.02}, {"line": "Si 2p", "layer": "amorphous SiO₂", "inner_atoms": 17, "of_which_a_hole_counts_in_the_mean": 3, "shift_eV": {"HSE06": 4.2, "r²SCAN": 4.31, "PBEsol": 3.92}, "Si 2p binding energy from the valence edge of Si, eV": {"HSE06": 103.37, "r²SCAN": 103.62, "PBEsol": 103.55}, "standard_deviation_of_their_initial_state_shifts_in_PBEsol_eV": 0.21, "slope_of_the_layer's_initial_state_shifts_along_z_in_PBEsol_eV_per_nm": 0.63, "part of the line that is screening by the other layers, in the continuum model, eV": -0.21}, {"line": "O 1s", "layer": "amorphous SiO₂", "inner_atoms": 28, "of_which_a_hole_counts_in_the_mean": 3, "shift_eV": "the zero", "O 1s binding energy from the valence edge of Si, eV": {"HSE06": 532.43, "r²SCAN": 532.74, "PBEsol": 532.91}, "standard_deviation_of_their_initial_state_shifts_in_PBEsol_eV": 0.15, "slope_of_the_layer's_initial_state_shifts_along_z_in_PBEsol_eV_per_nm": 0.63, "part of the line that is screening by the other layers, in the continuum model, eV": -0.21}], "the_same_atoms_in_the_clean_stack": [{"atom": "Si85", "place": "3.5 Å into the Si from interface 1", "bonds_angstrom": {"Si80": 2.335, "Si94": 2.341, "Si95": 2.37, "Si77": 2.377}, "iao_charge": 0.01, "Si 2p shift, eV": {"HSE06": 0.22, "r²SCAN": 0.22, "PBEsol": 0.19}, "parts_of_PBEsol's_shift_eV": {"initial_state": 0.18, "final_state": 0.01}}, {"atom": "O208", "place": "0.4 Å into the Si from interface 1", "bonds_angstrom": {"Si99": 1.631, "Si98": 1.64}, "bond_angles_degrees": [141], "iao_charge": -0.88, "O 1s shift, eV": {"HSE06": -1.47, "r²SCAN": -1.46, "PBEsol": -1.44}, "parts_of_PBEsol's_shift_eV": {"initial_state": -0.02, "final_state": -1.42}}], "with_the_defect": [{"charge": "+1", "net_spin_moment_mu_B": 1, "hirshfeld_spins_in_dft's_HSE06": {"Si85": 0.47}, "Fermi levels at which our DFT code's HSE06 has it lowest of the charges that stayed at the defect, in eV over the valence edge of Si where that layer comes nearest, in a gap of 0.95 eV": [0.0, 0.37], "place": "2.1 Å into the Si from interface 1", "new_bonds_angstrom": {"Si84–Si98": 2.5, "Si90–O107": 1.84, "Si98–Si103": 2.43}, "broken_bonds_angstrom": {"Si90–Si98": 4.3}, "atoms_with_a_hole": [{"atom": "Si85", "which": "2.5 Å from the defect's centre", "place": "3.6 Å into the Si from interface 1", "bonds_angstrom": {"Si80": 2.315, "Si77": 2.332, "Si94": 2.332}, "bond_angles_degrees": [108, 109, 112], "iao_charge": -0.05, "size_check_eV": 0.04}, {"atom": "O208", "which": "2.9 Å from the defect's centre", "place": "0.4 Å into the Si from interface 1", "bonds_angstrom": {"Si99": 1.654, "Si98": 1.662}, "bond_angles_degrees": [137], "iao_charge": -0.87, "O 1s shift, eV": {"HSE06": -1.2, "r²SCAN": -1.27}, "change_eV": {"HSE06": 0.27, "r²SCAN": 0.19}, "size_check_eV": 0.04}], "near_atoms_angstrom": {"Si98": [-0.8, -0.03, 1.06], "Si84": [-1.43, 0.8, -1.21], "O203": [-0.28, -1.49, 1.62], "Si103": [0.99, 1.42, 1.8], "Si85": [1.19, -1.71, -1.43], "O208": [-2.34, 0.07, 1.68], "Si96": [2.41, 2.3, 0.08], "Si79": [-0.2, 2.2, -2.69], "Si123": [0.48, -2.12, 2.93], "Si92": [-2.87, 2.37, -0.16], "Si80": [2.54, -0.36, -2.74], "Si76": [-2.81, -0.42, -2.72], "O152": [1.73, -1.18, 3.37], "Si87": [1.09, 3.6, -1.35], "Si94": [2.58, -3.07, -0.15], "Si99": [-3.76, 0.8, 1.27], "Si77": [-0.22, -3.04, -2.73]}, "PBEsol's initial-state changes of the near atoms' lines, with no hole, eV": {"Si98 2p": 1.18, "Si84 2p": 0.52, "O203 1s": 0.51, "Si103 2p": 0.05, "Si85 2p": 0.03, "O208 1s": 0.41, "Si96 2p": 0.5, "Si79 2p": 0.43, "Si123 2p": 0.44, "Si92 2p": 0.27, "Si80 2p": 0.19, "Si76 2p": 0.3, "O152 1s": 0.19, "Si87 2p": 0.2, "Si94 2p": 0.29, "Si99 2p": 0.38, "Si77 2p": 0.16}}, {"charge": "0", "net_spin_moment_mu_B": 0, "Fermi levels at which our DFT code's HSE06 has it lowest of the charges that stayed at the defect, in eV over the valence edge of Si where that layer comes nearest, in a gap of 0.95 eV": [0.37, 0.62], "place": "2.1 Å into the Si from interface 1", "new_bonds_angstrom": {"Si84–Si98": 2.45, "Si90–O107": 1.85, "Si98–Si103": 2.43}, "broken_bonds_angstrom": {"Si90–Si98": 4.25}, "atoms_with_a_hole": [{"atom": "Si85", "which": "2.2 Å from the defect's centre", "place": "3.3 Å into the Si from interface 1", "bonds_angstrom": {"Si80": 2.338, "Si94": 2.36, "Si77": 2.365}, "bond_angles_degrees": [99, 100, 102], "iao_charge": -0.28, "Si 2p shift, eV": {"HSE06": -0.89, "r²SCAN": -0.88, "PBEsol": -0.76}, "parts_of_PBEsol's_shift_eV": {"initial_state": -0.7, "final_state": -0.06}, "change_eV": {"HSE06": -1.11, "r²SCAN": -1.1, "PBEsol": -0.95}, "parts_of_PBEsol's_change_eV": {"initial_state": -0.88, "final_state": -0.07}, "size_check_eV": 0.08}, {"atom": "O208", "which": "2.9 Å from the defect's centre", "place": "0.5 Å into the Si from interface 1", "bonds_angstrom": {"Si99": 1.648, "Si98": 1.683}, "bond_angles_degrees": [137], "iao_charge": -0.88, "O 1s shift, eV": {"HSE06": -1.78, "r²SCAN": -1.77, "PBEsol": -1.74}, "parts_of_PBEsol's_shift_eV": {"initial_state": -0.12, "final_state": -1.62}, "change_eV": {"HSE06": -0.31, "r²SCAN": -0.32, "PBEsol": -0.3}, "parts_of_PBEsol's_change_eV": {"initial_state": -0.09, "final_state": -0.21}, "size_check_eV": 0.03}], "near_atoms_angstrom": {"Si98": [-0.81, -0.05, 0.98], "Si84": [-1.48, 0.86, -1.19], "Si85": [1.01, -1.49, -1.22], "O203": [-0.36, -1.49, 1.67], "Si103": [0.98, 1.4, 1.75], "O208": [-2.35, 0.08, 1.65], "Si96": [2.41, 2.3, 0.06], "Si79": [-0.2, 2.19, -2.68], "Si123": [0.46, -2.12, 2.93], "Si80": [2.49, -0.44, -2.69], "Si92": [-2.92, 2.42, -0.16], "Si76": [-2.8, -0.4, -2.71], "Si94": [2.52, -3.02, -0.22], "O152": [1.72, -1.18, 3.36], "Si77": [-0.13, -2.96, -2.67], "Si87": [1.09, 3.61, -1.36], "Si99": [-3.77, 0.81, 1.25]}, "PBEsol's initial-state changes of the near atoms' lines, with no hole, eV": {"Si98 2p": 0.76, "Si84 2p": 0.07, "Si85 2p": -0.88, "O203 1s": 0.03, "Si103 2p": -0.31, "O208 1s": -0.09, "Si96 2p": 0.17, "Si79 2p": 0.11, "Si123 2p": 0.08, "Si80 2p": -0.25, "Si92 2p": -0.2, "Si76 2p": -0.01, "Si94 2p": -0.18, "O152 1s": -0.15, "Si77 2p": -0.24, "Si87 2p": -0.1, "Si99 2p": 0.0}}, {"charge": "−1", "net_spin_moment_mu_B": 1, "hirshfeld_spins_in_dft's_HSE06": {"Si85": 0.43}, "Fermi levels at which our DFT code's HSE06 has it lowest of the charges that stayed at the defect, in eV over the valence edge of Si where that layer comes nearest, in a gap of 0.95 eV": [0.62, 0.94], "place": "2.1 Å into the Si from interface 1", "new_bonds_angstrom": {"Si84–Si98": 2.61}, "atoms_with_a_hole": [{"atom": "Si85", "which": "2.5 Å from the defect's centre", "place": "3.5 Å into the Si from interface 1", "bonds_angstrom": {"Si80": 2.324, "Si77": 2.335, "Si94": 2.349}, "bond_angles_degrees": [107, 109, 110], "iao_charge": -0.06, "size_check_eV": 0.06}, {"atom": "O208", "which": "3.0 Å from the defect's centre", "place": "0.4 Å into the Si from interface 1", "bonds_angstrom": {"Si99": 1.641, "Si98": 1.679}, "bond_angles_degrees": [135], "iao_charge": -0.89, "O 1s shift, eV": {"HSE06": -2.24, "r²SCAN": -2.22, "PBEsol": -2.16}, "parts_of_PBEsol's_shift_eV": {"initial_state": -0.52, "final_state": -1.64}, "change_eV": {"HSE06": -0.77, "r²SCAN": -0.77, "PBEsol": -0.72}, "parts_of_PBEsol's_change_eV": {"initial_state": -0.5, "final_state": -0.22}, "size_check_eV": -0.01}], "near_atoms_angstrom": {"Si98": [-1.12, -0.58, 0.89], "Si84": [-1.45, 0.83, -1.28], "Si103": [0.81, 1.1, 1.66], "Si85": [1.14, -1.68, -1.4], "O203": [-0.39, -1.65, 1.93], "O208": [-2.48, 0.0, 1.69], "Si96": [2.26, 2.21, 0.08], "Si90": [-2.5, -2.48, 0.04], "Si79": [-0.24, 2.26, -2.72], "Si80": [2.5, -0.35, -2.74], "Si92": [-2.88, 2.37, -0.19], "Si123": [0.53, -2.26, 3.1], "Si105": [-0.44, 2.7, 2.8], "Si94": [2.54, -3.06, -0.12], "Si76": [-2.84, -0.31, -2.81], "Si87": [1.05, 3.64, -1.35], "Si77": [-0.21, -3.03, -2.76]}, "PBEsol's initial-state changes of the near atoms' lines, with no hole, eV": {"Si98 2p": 0.42, "Si84 2p": -0.35, "Si103 2p": -0.73, "Si85 2p": -0.48, "O203 1s": -0.52, "O208 1s": -0.5, "Si96 2p": -0.19, "Si90 2p": -0.36, "Si79 2p": -0.18, "Si80 2p": -0.33, "Si92 2p": -0.33, "Si123 2p": -0.4, "Si105 2p": -0.56, "Si94 2p": -0.23, "Si76 2p": -0.48, "Si87 2p": -0.29, "Si77 2p": -0.49}}, {"charge": "−2", "net_spin_moment_mu_B": 0, "Fermi levels at which our DFT code's HSE06 has it lowest of the charges that stayed at the defect, in eV over the valence edge of Si where that layer comes nearest, in a gap of 0.95 eV": [0.94, 0.95], "place": "2.1 Å into the Si from interface 1", "new_bonds_angstrom": {"Si84–Si98": 2.52}, "atoms_with_a_hole": [{"atom": "Si85", "which": "2.2 Å from the defect's centre", "place": "3.3 Å into the Si from interface 1", "bonds_angstrom": {"Si80": 2.365, "Si77": 2.368, "Si94": 2.368}, "bond_angles_degrees": [99, 99, 101], "iao_charge": -0.23, "Si 2p shift, eV": {"HSE06": -1.36, "r²SCAN": -1.35, "PBEsol": -1.19}, "parts_of_PBEsol's_shift_eV": {"initial_state": -1.12, "final_state": -0.07}, "change_eV": {"HSE06": -1.58, "r²SCAN": -1.56, "PBEsol": -1.38}, "parts_of_PBEsol's_change_eV": {"initial_state": -1.3, "final_state": -0.08}, "size_check_eV": 0.04}, {"atom": "O208", "which": "2.9 Å from the defect's centre", "place": "0.5 Å into the Si from interface 1", "bonds_angstrom": {"Si99": 1.633, "Si98": 1.723}, "bond_angles_degrees": [135], "iao_charge": -0.9, "O 1s shift, eV": {"HSE06": -2.97, "r²SCAN": -2.94, "PBEsol": -2.8}, "parts_of_PBEsol's_shift_eV": {"initial_state": -1.11, "final_state": -1.69}, "change_eV": {"HSE06": -1.5, "r²SCAN": -1.48, "PBEsol": -1.36}, "parts_of_PBEsol's_change_eV": {"initial_state": -1.09, "final_state": -0.27}, "size_check_eV": -0.01}], "near_atoms_angstrom": {"Si98": [-1.06, -0.59, 0.75], "Si103": [0.82, 1.1, 1.62], "Si84": [-1.51, 0.88, -1.25], "Si85": [0.95, -1.54, -1.16], "O203": [-0.42, -1.61, 1.93], "O208": [-2.44, -0.01, 1.61], "Si96": [2.27, 2.21, 0.07], "Si90": [-2.49, -2.48, 0.01], "Si79": [-0.25, 2.25, -2.7], "Si80": [2.42, -0.43, -2.65], "Si92": [-2.93, 2.42, -0.18], "Si123": [0.51, -2.25, 3.05], "Si105": [-0.43, 2.69, 2.77], "Si94": [2.51, -3.03, -0.17], "Si76": [-2.84, -0.3, -2.81], "Si77": [-0.15, -2.97, -2.69], "Si87": [1.05, 3.64, -1.36]}, "PBEsol's initial-state changes of the near atoms' lines, with no hole, eV": {"Si98 2p": -0.04, "Si103 2p": -1.13, "Si84 2p": -0.87, "Si85 2p": -1.3, "O203 1s": -1.06, "O208 1s": -1.09, "Si96 2p": -0.55, "Si90 2p": -0.72, "Si79 2p": -0.51, "Si80 2p": -0.68, "Si92 2p": -0.82, "Si123 2p": -0.79, "Si105 2p": -0.87, "Si94 2p": -0.76, "Si76 2p": -0.79, "Si77 2p": -0.88, "Si87 2p": -0.6}}], "agreement_of_the_functionals_on_the_changes": {"margin": 0.1, "all methods": {"on_each_atom's_sign": {"agree": 6, "disagree": 0}, "on_each_pair's_order": {"agree": 14, "disagree": 0, "too_close_to_tell": 1}}, "r²SCAN against HSE06": {"on_each_atom's_sign": {"agree": 6, "disagree": 0}, "on_each_pair's_order": {"agree": 14, "disagree": 0, "too_close_to_tell": 1}, "mean_difference": -0.00667, "mean_absolute_difference_as_percent_of_the_mean_size": 2.5, "mean_absolute_difference_in_changes_between_atoms_as_percent_of_their_mean_size": 4.6}, "PBEsol against HSE06": {"on_each_atom's_sign": {"agree": 5, "disagree": 0}, "on_each_pair's_order": {"agree": 9, "disagree": 0, "too_close_to_tell": 1}, "mean_difference": 0.112, "mean_absolute_difference_as_percent_of_the_mean_size": 10.6, "mean_absolute_difference_in_changes_between_atoms_as_percent_of_their_mean_size": 15.0}}, "median minutes for one hole on 32 CPUs, with each functional starting from the last one's orbitals": {"PBEsol": 2.2, "r²SCAN": 3.0, "HSE06": 11.1}, "run_times": ["single points of the ground state in VASP, in PBEsol, then r²SCAN, then HSE06, 5 runs (207 to 208 atoms): 1,296 to 3,000 s each on 32 vCPUs (AMD EPYC, Intel Xeon).", "single points with a core hole in VASP, in PBEsol, then r²SCAN, then HSE06, 15 runs (207 to 208 atoms): 723 to 3,389 s each on 32 vCPUs (AMD EPYC, Intel Xeon).", "single points with a core hole in VASP, in PBEsol, then r²SCAN, 2 runs (207 atoms): 550 to 743 s each on 32 vCPUs (AMD EPYC)."]}